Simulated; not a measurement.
{"formula": "PaSe2BrCl", "space_group": "P-1", "property": "electric field gradients and quadrupole couplings", "method": {"name": "r²SCAN+rVV10", "program": "dft", "known_error": "In our tests on 74 crystals, none a known magnet or with a U, 83 quadrupole couplings lay typically 10% from the measured ones, but small ones can be far off, and in four salts with nearly degenerate d orbitals Fe's Mössbauer splittings were mostly 1.6 to 3 times too large."}, "notes": ["The gradients are for atoms at rest. Vzz is the tensor's principal value of largest size. A coupling is the size of eQVzz/h, for the isotope's tabulated quadrupole moment Q (Stone, IAEA, INDC(NDS)-0833, 2021). A site's number counts its element's sites in the structure's order.", "Spin–orbit coupling is left out, which can move the gradients at and beside Pa. In our tests it moved some heavy elements' by next to nothing, and Bi's in Bi₂Se₃ by over half.", "The gradients are those of the magnetic state, whose order, uneven filling of the orbitals or slight distortion can give a site a gradient or an asymmetry that the structure's symmetry forbids. Where it makes a site's atoms differ, the largest is given. An NQR line leaves out the hyperfine field of that order, which would split it.", "The remaining notes are on the crystal's structure and ground state.", "Few compounds of Pa have been made, so a missing competing phase is likelier than usual.", "A partly filled 5f shell has several states in r²SCAN, and a calculation can end in one that is up to 0.1 eV per atom above the lowest, with another gap and another ranking of the magnetic orders.", "r²SCAN puts the filled 5f levels of protactinium too high and the empty ones too low, so the real gap may be much wider than r²SCAN's, as it was by 1.5 to 2 eV in our tests of three dioxides.", "r²SCAN+rVV10 can choose the wrong magnetic order, or give one to a crystal that really has none."], "caution": "Some of these results are doubtful; see the notes after them.", "values": {"sites": {"Pa": {"Vzz_1e21_V_per_m2": null}, "Se1": {"Vzz_1e21_V_per_m2": 52.4, "asymmetry": 0.05}, "Se2": {"Vzz_1e21_V_per_m2": 51.6, "asymmetry": 0.06}, "Br": {"Vzz_1e21_V_per_m2": -11.3, "asymmetry": 0.47, "isotope": "79Br", "quadrupole_coupling_size_MHz": 84.1, "highest_NQR_line_MHz": 43.6}, "Cl": {"Vzz_1e21_V_per_m2": -4.43, "asymmetry": 0.97, "Vzz_axis": "at 89° to its shortest bond (to Pa)", "isotope": "35Cl", "quadrupole_coupling_size_MHz": 8.76, "highest_NQR_line_MHz": 5.01}}}, "structure": {"cell": {"a": 6.998, "b": 7.358, "c": 7.418, "alpha": 66.61, "beta": 67.99, "gamma": 61.93}, "sites": [["Pa", "2i", 0.1335, 0.2117, 0.5044], ["Se", "2i", 0.0634, 0.5976, 0.1627], ["Se", "2i", 0.2616, 0.4635, 0.6297], ["Br", "2i", 0.4122, 0.8433, 0.7597], ["Cl", "2i", 0.1697, 0.9836, 0.2656]], "relaxed_in": "r²SCAN+rVV10", "starting_structure": "a calculated one from the Open Quantum Materials Database"}, "ground_state": {"method": "r²SCAN+rVV10", "program": "dft", "energy_above_hull_meV_per_atom": 39, "magnetic_order": "ferromagnetic", "kind_of_order_is_decided_in_this_method": false}, "notes_on_the_results": {"notes": ["In 10²¹ V/m², Vzz comes out as +5.38 (asymmetry 0.80) at Pa. That isn't given as a value, since the f shell may be partly filled, and this calculation can't be relied on for which of its orbitals are filled.", "By Löwdin's projections, Cl's p orbital along the axis of Vzz holds 1.83 electrons, and the two across it 1.74 each on average. These counts move charge from anions to cations, so they compare only between sites with like neighbours, and to about 0.03 electron. In our tests an imbalance of under 0.2 electron followed the gradient poorly.", "Where the asymmetry is near 1, Vzz's sign and axis say little.", "The remaining notes are on the crystal's structure and ground state.", "The ground state's moments on protactinium are the spins alone, without the orbital moments that spin–orbit coupling brings. The real moments on protactinium, and their order, may be quite different, or they may vanish.", "The magnetic order is undecided, since the lowest states are too close to rank with confidence."]}, "run_times": {"this_property": ["r²SCAN+rVV10 single point with electric field gradients (10 atoms, 144 k-points, spin-polarised): 90 s on 16 vCPUs (Intel Xeon).", "r²SCAN+rVV10 single point (10 atoms, 144 k-points, spin-polarised): 2.3 min on 16 vCPUs (Intel Xeon).", "Together these used 61 vCPU-minutes."]}}